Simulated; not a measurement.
{"formula": "SrMgB2O5", "space_group": "P2_1/c", "property": "shifts of the vibrations at Γ with pressure", "method": {"name": "harmonic modes at Γ, from force constants by perturbation theory in r²SCAN, in cells with 2% less and more volume, with the shape and atoms relaxed", "program": "The DFT code, with our own scripts for the modes and their slopes", "known_error": "In our tests on 14 insulators without moments, half of 62 measured slopes, all under 10 cm⁻¹ per GPa, were met within 0.4, and nine in ten within 1.1."}, "notes": ["A Grüneisen parameter is −d ln ν/d ln V, and a slope is that times the frequency over the bulk modulus, both at zero pressure and 0 K.", "In our tests, two codes' Grüneisen parameters differed by up to 0.15 for lines above 170 cm⁻¹, and mostly by up to 0.4 for those from 90 to 150, and none under 90 was compared. For a line near 90 cm⁻¹ that pressure softens fast, they were −5.9 and −4.4.", "Polar modes are taken at their transverse frequencies.", "The cell's angles change too, so the axes' changes needn't add up to the volume's.", "The remaining notes are on the crystal's structure and ground state.", "The gap in r²SCAN is typically 20 to 30% too narrow, by our tests."], "structure": {"cell": {"a": 6.466, "b": 5.333, "c": 12.036, "beta": 102.59}, "sites": [["Sr", "4e", 0.1852, 0.1097, 0.1905], ["Mg", "4e", 0.347, 0.5857, 0.3945], ["B", "4e", 0.183, 0.0904, 0.4325], ["B", "4e", 0.3558, 0.6334, 0.1172], ["O", "4e", 0.1281, 0.1817, 0.8845], ["O", "4e", 0.1514, 0.6226, 0.8699], ["O", "4e", 0.2849, 0.082, 0.5493], ["O", "4e", 0.3774, 0.6036, 0.2303], ["O", "4e", 0.3978, 0.6493, 0.5666]], "relaxed_in": "r²SCAN", "starting_structure": "a calculated one from the Materials Project"}, "values": {"highest_mode_slope_cm-1_per_GPa": 5.9, "highest_mode_gruneisen_parameter": 0.32, "least_gruneisen_parameter_of_modes_from_50_cm-1": -0.3, "modes": [{"frequency_cm-1": 70, "symmetry": "Bg", "allowed_in": "Raman", "gruneisen_parameter": -0.3, "slope_cm-1_per_GPa": -0.3, "kinetic_energy_and_motion": "Sr 55%, O 25%"}, {"frequency_cm-1": 85, "symmetry": "Au", "allowed_in": "infrared", "gruneisen_parameter": 1.5, "slope_cm-1_per_GPa": 1.6, "kinetic_energy_and_motion": "Sr 48%, O 32%"}, {"frequency_cm-1": 87, "symmetry": "Bg", "allowed_in": "Raman", "gruneisen_parameter": 1.1, "slope_cm-1_per_GPa": 1.2, "kinetic_energy_and_motion": "O 58%, Sr 25%"}, {"frequency_cm-1": 90, "symmetry": "Ag", "allowed_in": "Raman", "gruneisen_parameter": 0.3, "slope_cm-1_per_GPa": 0.3, "kinetic_energy_and_motion": "Sr 59%, O 24%"}, {"frequency_cm-1": 100, "symmetry": "Bu", "allowed_in": "infrared", "gruneisen_parameter": 1.4, "slope_cm-1_per_GPa": 1.8, "kinetic_energy_and_motion": "Sr 65%, O 27%"}, {"frequency_cm-1": 101, "symmetry": "Ag", "allowed_in": "Raman", "gruneisen_parameter": 1.5, "slope_cm-1_per_GPa": 1.9, "kinetic_energy_and_motion": "Sr 84%"}, {"frequency_cm-1": 110, "symmetry": "Ag", "allowed_in": "Raman", "gruneisen_parameter": 0.4, "slope_cm-1_per_GPa": 0.5, "kinetic_energy_and_motion": "O 48%, Sr 37%"}, {"frequency_cm-1": 114, "symmetry": "Au", "allowed_in": "infrared", "gruneisen_parameter": 1.9, "slope_cm-1_per_GPa": 2.8, "kinetic_energy_and_motion": "Sr 58%, O 32%"}, {"frequency_cm-1": 119, "symmetry": "Bg", "allowed_in": "Raman", "gruneisen_parameter": 2.5, "slope_cm-1_per_GPa": 3.7, "kinetic_energy_and_motion": "Sr 79%, O 18%"}, {"frequency_cm-1": 138, "symmetry": "Au", "allowed_in": "infrared", "gruneisen_parameter": 0.7, "slope_cm-1_per_GPa": 1.3, "kinetic_energy_and_motion": "O 46%, Sr 46%"}, {"frequency_cm-1": 138, "symmetry": "Bg", "allowed_in": "Raman", "gruneisen_parameter": 3.1, "slope_cm-1_per_GPa": 5.5, "kinetic_energy_and_motion": "O 54%, Sr 32%"}, {"frequency_cm-1": 141, "symmetry": "Bu", "allowed_in": "infrared", "gruneisen_parameter": 3.9, "slope_cm-1_per_GPa": 7.0, "kinetic_energy_and_motion": "Sr 43%, O 38%"}, {"frequency_cm-1": 141, "symmetry": "Ag", "allowed_in": "Raman", "gruneisen_parameter": 1.8, "slope_cm-1_per_GPa": 3.2, "kinetic_energy_and_motion": "Sr 57%, O 34%"}, {"frequency_cm-1": 154, "symmetry": "Bu", "allowed_in": "infrared", "gruneisen_parameter": 1.6, "slope_cm-1_per_GPa": 3.1, "kinetic_energy_and_motion": "O 52%, Sr 33%"}, {"frequency_cm-1": 162, "symmetry": "Bg", "allowed_in": "Raman", "gruneisen_parameter": 0.9, "slope_cm-1_per_GPa": 1.9, "kinetic_energy_and_motion": "O 58%, Sr 30%"}, {"frequency_cm-1": 163, "symmetry": "Ag", "allowed_in": "Raman", "gruneisen_parameter": 1.4, "slope_cm-1_per_GPa": 2.9, "kinetic_energy_and_motion": "O 62%, Sr 27%"}, {"frequency_cm-1": 165, "symmetry": "Au", "allowed_in": "infrared", "gruneisen_parameter": 0.6, "slope_cm-1_per_GPa": 1.3, "kinetic_energy_and_motion": "O 55%, Sr 33%"}, {"frequency_cm-1": 172, "symmetry": "Au", "allowed_in": "infrared", "gruneisen_parameter": 3.06, "slope_cm-1_per_GPa": 6.7, "kinetic_energy_and_motion": "O 60%, Sr 30%"}, {"frequency_cm-1": 173, "symmetry": "Ag", "allowed_in": "Raman", "gruneisen_parameter": 1.78, "slope_cm-1_per_GPa": 3.9, "kinetic_energy_and_motion": "O 82%; shifts B₂O₅ groups"}, {"frequency_cm-1": 175, "symmetry": "Bu", "allowed_in": "infrared", "gruneisen_parameter": 1.21, "slope_cm-1_per_GPa": 2.7, "kinetic_energy_and_motion": "O 50%, Sr 34%"}, {"frequency_cm-1": 180, "symmetry": "Bu", "allowed_in": "infrared", "gruneisen_parameter": 1.14, "slope_cm-1_per_GPa": 2.6, "kinetic_energy_and_motion": "O 59%, Mg 23%, Sr 16%"}, {"frequency_cm-1": 181, "symmetry": "Bg", "allowed_in": "Raman", "gruneisen_parameter": 1.63, "slope_cm-1_per_GPa": 3.8, "kinetic_energy_and_motion": "O 50%, Sr 46%"}, {"frequency_cm-1": 191, "symmetry": "Au", "allowed_in": "infrared", "gruneisen_parameter": 1.54, "slope_cm-1_per_GPa": 3.7, "kinetic_energy_and_motion": "O 60%, Mg 18%, Sr 17%"}, {"frequency_cm-1": 199, "symmetry": "Ag", "allowed_in": "Raman", "gruneisen_parameter": 1.41, "slope_cm-1_per_GPa": 3.6, "kinetic_energy_and_motion": "O 69%, Mg 20%"}, {"frequency_cm-1": 201, "symmetry": "Bg", "allowed_in": "Raman", "gruneisen_parameter": 1.99, "slope_cm-1_per_GPa": 5.1, "kinetic_energy_and_motion": "O 69%, Sr 16%"}, {"frequency_cm-1": 203, "symmetry": "Bu", "allowed_in": "infrared", "gruneisen_parameter": 0.68, "slope_cm-1_per_GPa": 1.8, "kinetic_energy_and_motion": "O 84%"}, {"frequency_cm-1": 219, "symmetry": "Au", "allowed_in": "infrared", "gruneisen_parameter": 1.82, "slope_cm-1_per_GPa": 5.1, "kinetic_energy_and_motion": "O 73%, Sr 18%"}, {"frequency_cm-1": 222, "symmetry": "Bu", "allowed_in": "infrared", "gruneisen_parameter": 1.13, "slope_cm-1_per_GPa": 3.2, "kinetic_energy_and_motion": "O 79%"}, {"frequency_cm-1": 225, "symmetry": "Ag", "allowed_in": "Raman", "gruneisen_parameter": 1.55, "slope_cm-1_per_GPa": 4.5, "kinetic_energy_and_motion": "O 76%, B 15%"}, {"frequency_cm-1": 248, "symmetry": "Bg", "allowed_in": "Raman", "gruneisen_parameter": 0.7, "slope_cm-1_per_GPa": 2.2, "kinetic_energy_and_motion": "O 70%, Mg 21%"}, {"frequency_cm-1": 250, "symmetry": "Ag", "allowed_in": "Raman", "gruneisen_parameter": 1.27, "slope_cm-1_per_GPa": 4.0, "kinetic_energy_and_motion": "O 79%"}, {"frequency_cm-1": 250, "symmetry": "Au", "allowed_in": "infrared", "gruneisen_parameter": 1.3, "slope_cm-1_per_GPa": 4.2, "kinetic_energy_and_motion": "O 67%, Mg 28%"}, {"frequency_cm-1": 260, "symmetry": "Bg", "allowed_in": "Raman", "gruneisen_parameter": 1.64, "slope_cm-1_per_GPa": 5.4, "kinetic_energy_and_motion": "O 75%"}, {"frequency_cm-1": 271, "symmetry": "Ag", "allowed_in": "Raman", "gruneisen_parameter": 0.85, "slope_cm-1_per_GPa": 3.0, "kinetic_energy_and_motion": "O 66%, Mg 22%"}, {"frequency_cm-1": 272, "symmetry": "Au", "allowed_in": "infrared", "gruneisen_parameter": 0.89, "slope_cm-1_per_GPa": 3.1, "kinetic_energy_and_motion": "O 81%"}, {"frequency_cm-1": 277, "symmetry": "Ag", "allowed_in": "Raman", "gruneisen_parameter": 1.04, "slope_cm-1_per_GPa": 3.7, "kinetic_energy_and_motion": "O 84%"}, {"frequency_cm-1": 283, "symmetry": "Bu", "allowed_in": "infrared", "gruneisen_parameter": 0.93, "slope_cm-1_per_GPa": 3.3, "kinetic_energy_and_motion": "O 80%; turns B₂O₅ groups"}, {"frequency_cm-1": 287, "symmetry": "Bg", "allowed_in": "Raman", "gruneisen_parameter": 0.77, "slope_cm-1_per_GPa": 2.8, "kinetic_energy_and_motion": "O 79%"}, {"frequency_cm-1": 299, "symmetry": "Au", "allowed_in": "infrared", "gruneisen_parameter": 0.89, "slope_cm-1_per_GPa": 3.4, "kinetic_energy_and_motion": "O 76%; turns B₂O₅ groups"}, {"frequency_cm-1": 301, "symmetry": "Bu", "allowed_in": "infrared", "gruneisen_parameter": 0.78, "slope_cm-1_per_GPa": 3.0, "kinetic_energy_and_motion": "O 74%; turns B₂O₅ groups"}, {"frequency_cm-1": 307, "symmetry": "Bg", "allowed_in": "Raman", "gruneisen_parameter": 1.01, "slope_cm-1_per_GPa": 4.0, "kinetic_energy_and_motion": "O 87%; bends B₂O₅ groups"}, {"frequency_cm-1": 317, "symmetry": "Au", "allowed_in": "infrared", "gruneisen_parameter": 0.61, "slope_cm-1_per_GPa": 2.5, "kinetic_energy_and_motion": "O 73%, Mg 18%"}, {"frequency_cm-1": 330, "symmetry": "Ag", "allowed_in": "Raman", "gruneisen_parameter": 0.81, "slope_cm-1_per_GPa": 3.4, "kinetic_energy_and_motion": "O 73%"}, {"frequency_cm-1": 336, "symmetry": "Bu", "allowed_in": "infrared", "gruneisen_parameter": 0.84, "slope_cm-1_per_GPa": 3.6, "kinetic_energy_and_motion": "O 79%; bends B₂O₅ groups"}, {"frequency_cm-1": 337, "symmetry": "Bg", "allowed_in": "Raman", "gruneisen_parameter": 0.91, "slope_cm-1_per_GPa": 3.9, "kinetic_energy_and_motion": "O 78%"}, {"frequency_cm-1": 350, "symmetry": "Au", "allowed_in": "infrared", "gruneisen_parameter": 0.81, "slope_cm-1_per_GPa": 3.6, "kinetic_energy_and_motion": "O 55%, Mg 36%"}, {"frequency_cm-1": 364, "symmetry": "Bu", "allowed_in": "infrared", "gruneisen_parameter": 1.22, "slope_cm-1_per_GPa": 5.6, "kinetic_energy_and_motion": "Mg 49%, O 48%; stretches Mg–O"}, {"frequency_cm-1": 365, "symmetry": "Ag", "allowed_in": "Raman", "gruneisen_parameter": 0.97, "slope_cm-1_per_GPa": 4.5, "kinetic_energy_and_motion": "Mg 52%, O 44%; stretches Mg–O"}, {"frequency_cm-1": 370, "symmetry": "Bg", "allowed_in": "Raman", "gruneisen_parameter": 1.1, "slope_cm-1_per_GPa": 5.2, "kinetic_energy_and_motion": "Mg 70%, O 26%"}, {"frequency_cm-1": 387, "symmetry": "Bg", "allowed_in": "Raman", "gruneisen_parameter": 0.49, "slope_cm-1_per_GPa": 2.4, "kinetic_energy_and_motion": "Mg 69%, O 23%; stretches Mg–O"}, {"frequency_cm-1": 394, "symmetry": "Bu", "allowed_in": "infrared", "gruneisen_parameter": 0.61, "slope_cm-1_per_GPa": 3.1, "kinetic_energy_and_motion": "Mg 52%, O 43%"}, {"frequency_cm-1": 398, "symmetry": "Ag", "allowed_in": "Raman", "gruneisen_parameter": 0.66, "slope_cm-1_per_GPa": 3.4, "kinetic_energy_and_motion": "Mg 65%, O 27%; stretches Mg–O"}, {"frequency_cm-1": 415, "symmetry": "Au", "allowed_in": "infrared", "gruneisen_parameter": 0.47, "slope_cm-1_per_GPa": 2.5, "kinetic_energy_and_motion": "Mg 60%, O 35%; stretches Mg–O"}, {"frequency_cm-1": 421, "symmetry": "Ag", "allowed_in": "Raman", "gruneisen_parameter": 0.91, "slope_cm-1_per_GPa": 4.9, "kinetic_energy_and_motion": "O 69%, Mg 28%; stretches Mg–O"}, {"frequency_cm-1": 427, "symmetry": "Bg", "allowed_in": "Raman", "gruneisen_parameter": 0.77, "slope_cm-1_per_GPa": 4.2, "kinetic_energy_and_motion": "O 72%, Mg 26%; stretches Mg–O"}, {"frequency_cm-1": 445, "symmetry": "Au", "allowed_in": "infrared", "gruneisen_parameter": 0.8, "slope_cm-1_per_GPa": 4.5, "kinetic_energy_and_motion": "O 53%, Mg 38%; stretches Mg–O"}, {"frequency_cm-1": 451, "symmetry": "Bu", "allowed_in": "infrared", "gruneisen_parameter": 0.89, "slope_cm-1_per_GPa": 5.1, "kinetic_energy_and_motion": "O 48%, Mg 45%; stretches Mg–O"}, {"frequency_cm-1": 481, "symmetry": "Bu", "allowed_in": "infrared", "gruneisen_parameter": 0.74, "slope_cm-1_per_GPa": 4.5, "kinetic_energy_and_motion": "O 79%; bends B₂O₅ groups"}, {"frequency_cm-1": 483, "symmetry": "Au", "allowed_in": "infrared", "gruneisen_parameter": 0.55, "slope_cm-1_per_GPa": 3.4, "kinetic_energy_and_motion": "O 83%; bends B₂O₅ groups"}, {"frequency_cm-1": 491, "symmetry": "Ag", "allowed_in": "Raman", "gruneisen_parameter": 0.89, "slope_cm-1_per_GPa": 5.6, "kinetic_energy_and_motion": "O 74%; bends B₂O₅ groups"}, {"frequency_cm-1": 492, "symmetry": "Au", "allowed_in": "infrared", "gruneisen_parameter": 0.89, "slope_cm-1_per_GPa": 5.6, "kinetic_energy_and_motion": "O 66%, Mg 24%; bends B₂O₅ groups"}, {"frequency_cm-1": 500, "symmetry": "Bg", "allowed_in": "Raman", "gruneisen_parameter": 0.68, "slope_cm-1_per_GPa": 4.3, "kinetic_energy_and_motion": "O 70%, Mg 16%; bends B₂O₅ groups"}, {"frequency_cm-1": 501, "symmetry": "Ag", "allowed_in": "Raman", "gruneisen_parameter": 0.62, "slope_cm-1_per_GPa": 4.0, "kinetic_energy_and_motion": "O 65%, Mg 23%; bends B₂O₅ groups"}, {"frequency_cm-1": 505, "symmetry": "Bg", "allowed_in": "Raman", "gruneisen_parameter": 0.57, "slope_cm-1_per_GPa": 3.6, "kinetic_energy_and_motion": "O 70%, Mg 15%; bends B₂O₅ groups"}, {"frequency_cm-1": 505, "symmetry": "Bu", "allowed_in": "infrared", "gruneisen_parameter": 0.74, "slope_cm-1_per_GPa": 4.8, "kinetic_energy_and_motion": "O 70%, Mg 20%; bends B₂O₅ groups"}, {"frequency_cm-1": 637, "symmetry": "Ag", "allowed_in": "Raman", "gruneisen_parameter": 0.27, "slope_cm-1_per_GPa": 2.2, "kinetic_energy_and_motion": "O 80%, B 16%; bends B₂O₅ groups"}, {"frequency_cm-1": 639, "symmetry": "Bu", "allowed_in": "infrared", "gruneisen_parameter": 0.28, "slope_cm-1_per_GPa": 2.3, "kinetic_energy_and_motion": "O 82%, B 16%; bends B₂O₅ groups"}, {"frequency_cm-1": 647, "symmetry": "Bg", "allowed_in": "Raman", "gruneisen_parameter": 0.3, "slope_cm-1_per_GPa": 2.5, "kinetic_energy_and_motion": "O 77%, B 18%; bends B₂O₅ groups"}, {"frequency_cm-1": 654, "symmetry": "Au", "allowed_in": "infrared", "gruneisen_parameter": 0.32, "slope_cm-1_per_GPa": 2.6, "kinetic_energy_and_motion": "O 84%; bends B₂O₅ groups"}, {"frequency_cm-1": 676, "symmetry": "Au", "allowed_in": "infrared", "gruneisen_parameter": 0.19, "slope_cm-1_per_GPa": 1.6, "kinetic_energy_and_motion": "O 80%, B 19%; bends B₂O₅ groups"}, {"frequency_cm-1": 683, "symmetry": "Bg", "allowed_in": "Raman", "gruneisen_parameter": 0.15, "slope_cm-1_per_GPa": 1.3, "kinetic_energy_and_motion": "O 67%, B 33%; bends B₂O₅ groups"}, {"frequency_cm-1": 683, "symmetry": "Ag", "allowed_in": "Raman", "gruneisen_parameter": 0.13, "slope_cm-1_per_GPa": 1.1, "kinetic_energy_and_motion": "O 64%, B 35%; bends B₂O₅ groups"}, {"frequency_cm-1": 686, "symmetry": "Bu", "allowed_in": "infrared", "gruneisen_parameter": 0.15, "slope_cm-1_per_GPa": 1.3, "kinetic_energy_and_motion": "O 78%, B 21%; bends B₂O₅ groups"}, {"frequency_cm-1": 712, "symmetry": "Bu", "allowed_in": "infrared", "gruneisen_parameter": -0.07, "slope_cm-1_per_GPa": -0.6, "kinetic_energy_and_motion": "B 76%, O 24%; bends B₂O₅ groups"}, {"frequency_cm-1": 712, "symmetry": "Au", "allowed_in": "infrared", "gruneisen_parameter": -0.09, "slope_cm-1_per_GPa": -0.8, "kinetic_energy_and_motion": "B 76%, O 24%; bends B₂O₅ groups"}, {"frequency_cm-1": 720, "symmetry": "Bg", "allowed_in": "Raman", "gruneisen_parameter": -0.05, "slope_cm-1_per_GPa": -0.5, "kinetic_energy_and_motion": "B 59%, O 40%; bends B₂O₅ groups"}, {"frequency_cm-1": 720, "symmetry": "Ag", "allowed_in": "Raman", "gruneisen_parameter": -0.03, "slope_cm-1_per_GPa": -0.3, "kinetic_energy_and_motion": "B 57%, O 41%; bends B₂O₅ groups"}, {"frequency_cm-1": 751, "symmetry": "Au", "allowed_in": "infrared", "gruneisen_parameter": 0.02, "slope_cm-1_per_GPa": 0.2, "kinetic_energy_and_motion": "B 73%, O 27%; bends B₂O₅ groups"}, {"frequency_cm-1": 753, "symmetry": "Bu", "allowed_in": "infrared", "gruneisen_parameter": 0.01, "slope_cm-1_per_GPa": 0.1, "kinetic_energy_and_motion": "B 71%, O 29%; bends B₂O₅ groups"}, {"frequency_cm-1": 768, "symmetry": "Ag", "allowed_in": "Raman", "gruneisen_parameter": 0.06, "slope_cm-1_per_GPa": 0.6, "kinetic_energy_and_motion": "B 74%, O 26%; bends B₂O₅ groups"}, {"frequency_cm-1": 770, "symmetry": "Bg", "allowed_in": "Raman", "gruneisen_parameter": 0.08, "slope_cm-1_per_GPa": 0.8, "kinetic_energy_and_motion": "B 73%, O 26%; bends B₂O₅ groups"}, {"frequency_cm-1": 850, "symmetry": "Bu", "allowed_in": "infrared", "gruneisen_parameter": 0.35, "slope_cm-1_per_GPa": 3.8, "kinetic_energy_and_motion": "O 84%, B 15%; stretches B–O symmetrically"}, {"frequency_cm-1": 852, "symmetry": "Au", "allowed_in": "infrared", "gruneisen_parameter": 0.36, "slope_cm-1_per_GPa": 4.0, "kinetic_energy_and_motion": "O 84%; stretches B–O symmetrically"}, {"frequency_cm-1": 853, "symmetry": "Ag", "allowed_in": "Raman", "gruneisen_parameter": 0.36, "slope_cm-1_per_GPa": 3.9, "kinetic_energy_and_motion": "O 83%, B 17%; stretches B–O symmetrically"}, {"frequency_cm-1": 855, "symmetry": "Bg", "allowed_in": "Raman", "gruneisen_parameter": 0.37, "slope_cm-1_per_GPa": 4.0, "kinetic_energy_and_motion": "O 83%, B 16%; stretches B–O symmetrically"}, {"frequency_cm-1": 1011, "symmetry": "Bu", "allowed_in": "infrared", "gruneisen_parameter": 0.29, "slope_cm-1_per_GPa": 3.7, "kinetic_energy_and_motion": "O 98%; stretches B–O"}, {"frequency_cm-1": 1015, "symmetry": "Au", "allowed_in": "infrared", "gruneisen_parameter": 0.29, "slope_cm-1_per_GPa": 3.7, "kinetic_energy_and_motion": "O 99%; stretches B–O"}, {"frequency_cm-1": 1015, "symmetry": "Ag", "allowed_in": "Raman", "gruneisen_parameter": 0.26, "slope_cm-1_per_GPa": 3.3, "kinetic_energy_and_motion": "O 99%; stretches B–O"}, {"frequency_cm-1": 1017, "symmetry": "Bg", "allowed_in": "Raman", "gruneisen_parameter": 0.26, "slope_cm-1_per_GPa": 3.4, "kinetic_energy_and_motion": "O 99%; stretches B–O"}, {"frequency_cm-1": 1152, "symmetry": "Bu", "allowed_in": "infrared", "gruneisen_parameter": 0.27, "slope_cm-1_per_GPa": 4.0, "kinetic_energy_and_motion": "B 63%, O 37%; stretches B–O"}, {"frequency_cm-1": 1161, "symmetry": "Bg", "allowed_in": "Raman", "gruneisen_parameter": 0.27, "slope_cm-1_per_GPa": 4.0, "kinetic_energy_and_motion": "B 62%, O 38%; stretches B–O"}, {"frequency_cm-1": 1164, "symmetry": "Ag", "allowed_in": "Raman", "gruneisen_parameter": 0.23, "slope_cm-1_per_GPa": 3.5, "kinetic_energy_and_motion": "B 62%, O 38%; stretches B–O"}, {"frequency_cm-1": 1208, "symmetry": "Au", "allowed_in": "infrared", "gruneisen_parameter": 0.37, "slope_cm-1_per_GPa": 5.6, "kinetic_energy_and_motion": "B 67%, O 33%; stretches B–O"}, {"frequency_cm-1": 1273, "symmetry": "Bu", "allowed_in": "infrared", "gruneisen_parameter": 0.33, "slope_cm-1_per_GPa": 5.4, "kinetic_energy_and_motion": "B 71%, O 29%; stretches B–O symmetrically"}, {"frequency_cm-1": 1278, "symmetry": "Bg", "allowed_in": "Raman", "gruneisen_parameter": 0.28, "slope_cm-1_per_GPa": 4.6, "kinetic_energy_and_motion": "B 70%, O 30%; stretches B–O symmetrically"}, {"frequency_cm-1": 1279, "symmetry": "Ag", "allowed_in": "Raman", "gruneisen_parameter": 0.29, "slope_cm-1_per_GPa": 4.7, "kinetic_energy_and_motion": "B 70%, O 30%; stretches B–O symmetrically"}, {"frequency_cm-1": 1302, "symmetry": "Au", "allowed_in": "infrared", "gruneisen_parameter": 0.25, "slope_cm-1_per_GPa": 4.1, "kinetic_energy_and_motion": "B 69%, O 31%; stretches B–O"}, {"frequency_cm-1": 1346, "symmetry": "Au", "allowed_in": "infrared", "gruneisen_parameter": 0.38, "slope_cm-1_per_GPa": 6.5, "kinetic_energy_and_motion": "B 74%, O 26%; stretches B–O antisymmetrically"}, {"frequency_cm-1": 1348, "symmetry": "Ag", "allowed_in": "Raman", "gruneisen_parameter": 0.4, "slope_cm-1_per_GPa": 6.9, "kinetic_energy_and_motion": "B 74%, O 25%; stretches B–O antisymmetrically"}, {"frequency_cm-1": 1361, "symmetry": "Bg", "allowed_in": "Raman", "gruneisen_parameter": 0.38, "slope_cm-1_per_GPa": 6.6, "kinetic_energy_and_motion": "B 74%, O 26%; stretches B–O antisymmetrically"}, {"frequency_cm-1": 1361, "symmetry": "Bu", "allowed_in": "infrared", "gruneisen_parameter": 0.32, "slope_cm-1_per_GPa": 5.6, "kinetic_energy_and_motion": "B 72%, O 28%; stretches B–O antisymmetrically"}, {"frequency_cm-1": 1384, "symmetry": "Bu", "allowed_in": "infrared", "gruneisen_parameter": 0.37, "slope_cm-1_per_GPa": 6.5, "kinetic_energy_and_motion": "B 74%, O 26%; stretches B–O antisymmetrically"}, {"frequency_cm-1": 1393, "symmetry": "Ag", "allowed_in": "Raman", "gruneisen_parameter": 0.32, "slope_cm-1_per_GPa": 5.6, "kinetic_energy_and_motion": "B 72%, O 28%; stretches B–O antisymmetrically"}, {"frequency_cm-1": 1423, "symmetry": "Au", "allowed_in": "infrared", "gruneisen_parameter": 0.3, "slope_cm-1_per_GPa": 5.4, "kinetic_energy_and_motion": "B 72%, O 28%; stretches B–O antisymmetrically"}, {"frequency_cm-1": 1439, "symmetry": "Bg", "allowed_in": "Raman", "gruneisen_parameter": 0.32, "slope_cm-1_per_GPa": 5.9, "kinetic_energy_and_motion": "B 69%, O 30%; stretches B–O antisymmetrically"}], "bulk_modulus_GPa": 78, "percent_change_of_axes_for_1_percent_of_volume": {"a": 0.7, "b": 0.18, "c": 0.11}}, "ground_state": {"method": "r²SCAN", "program": "dft", "energy_above_hull_meV_per_atom": 0, "magnetic_order": "none"}, "notes_on_the_results": {"notes": ["A separate calculation of its harmonic spectrum, by frozen waves, found no imaginary mode at its own wavevectors."]}, "run_times": {"this_property": ["r²SCAN relaxation in a fixed cell, 7 runs (36 atoms, 96 k-points): from 27 s (4 steps) to 39 s (6 steps) on 16 vCPUs (AMD EPYC), summing to 3.8 min.", "r²SCAN DFPT Γ-point phonons with their ground state, 3 runs (36 atoms, 24 k-points): 63 s to 2.5 min each on 16 vCPUs (AMD EPYC), summing to 5.1 min.", "Together these used 2.4 vCPU-hours."]}}